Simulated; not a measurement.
{"formula": "Ba7Fe5Ge2O20", "space_group": "R-3m", "property": "band gap", "method": {"name": "HSE06, without phonons or spin–orbit coupling", "program": "dft", "known_error": "In our tests HSE06 and r²SCAN disagreed on which magnets are half-metals, as on Co₂MnSi and Co₂FeSi, and we have no test of one spin's gap against measurement."}, "notes": ["HSE06 exaggerates a metal's splitting of the spins, and can make a half-metal of one that really has no such gap, or no moments.", "The calculation keeps the crystal's symmetry, so it could miss a gap that needs orbitals or charges to order, or atoms to pair.", "The remaining notes are on the crystal's structure and ground state.", "r²SCAN+U can choose the wrong magnetic order, or give one to a crystal that really has none."], "caution": "The crystal's structure or ground state is in some doubt; see the notes after the results.", "structure": {"cell": {"a": 5.711, "c": 50.343}, "sites": [["Ba", "3a", 0, 0, 0], ["Ba", "6c", 0, 0, 0.1448], ["Ba", "6c", 0, 0, 0.2318], ["Ba", "6c", 0, 0, 0.3837], ["Fe", "3b", 0, 0, 0.5], ["Fe", "6c", 0, 0, 0.0742], ["Fe", "6c", 0, 0, 0.4481], ["Ge", "6c", 0, 0, 0.2994], ["O", "6c", 0, 0, 0.3334], ["O", "18h", 0.1485, 0.8515, 0.4773], ["O", "18h", 0.1651, 0.8349, 0.0955], ["O", "18h", 0.1668, 0.8332, 0.9528]], "relaxed_in": "r²SCAN+U (U = 2.5 eV on Fe)", "starting_structure": "a calculated one from the Open Quantum Materials Database"}, "values": {"band_gap_eV": 0.0, "gap_of_one_spin_eV": 2.75, "sizes_of_the_largest_moments_within_atomic_spheres_μB": {"Fe": 3.94, "O": 0.12}}, "ground_state": {"method": "r²SCAN+U", "program": "dft", "energy_above_hull_meV_per_atom": 12, "band_gap_eV": 0.0, "magnetic_order": "ferrimagnetic", "kind_of_order_is_decided_in_this_method": false}, "notes_on_the_results": {"notes": ["It is a half-metal in HSE06: the minority spin has a gap of 2.75 eV, with the Fermi level about 1.3 eV above the gap's lower edge.", "In r²SCAN+U it is a half-metal too.", "The remaining notes are on the crystal's structure and ground state.", "The magnetic order is undecided, since the runs disagree on how the lowest states rank.", "In its magnetic order, a distortion shifts atoms by up to 0.06 Å, which is averaged out in the structure that is given.", "The ground state's Fermi level lies about 0.2 eV below a gap of about 0.8 eV, with 1 hole between them for every 34 atoms.", "The crystal comes out as a metal with its U, which suits insulators: a U favours moments, and an order of charges or orbitals that would open a gap can be missed."]}, "run_times": {"this_property": ["HSE06 single point with band energies, 2 runs (34 atoms, 49 k-points, bands at 5 k-points, spin-polarised): 2.8 to 4.8 min each on 32 vCPUs.", "PBEsol+U single point, 6 runs (34 atoms, 16 k-points, spin-polarised): 18 to 44 s each on 4 vCPUs, summing to 3.5 min.", "PBEsol+U search for the lowest filling of the orbitals (34 atoms, 16 k-points, spin-polarised, light settings): 33 s on 4 vCPUs (AMD EPYC).", "Together these used 4.3 vCPU-hours."]}}